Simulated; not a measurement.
{"formula": "AlIrO4", "space_group": "Cmmm", "property": "surface energy and work function", "of": {"face": "(0 1 0)", "termination": "O, with AlIrO2 at 1.25 Å beneath it as cut"}, "method": {"name": "r²SCAN on a slab", "program": "dft", "known_error": "In our r²SCAN tests on four faces of Fe and Ni, work functions were 0.25 to 1.0 eV too low, and Fe's mean surface energy matched measurement; other magnets' are untested."}, "notes": ["Those differ slightly, which adds to the error of any difference between the runs, and can by itself fail a check.", "The slab was started in the crystal's magnetic order, and no other was tried at the face.", "The surface stress is rough: in our test on one face of a metal, it went from 0.8 to 1.9 N/m with the mesh and the thickness.", "The moments are sizes, for each element's outermost atoms, however deep those lie. Each is within a sphere whose radius is about 0.4 of its atom's shortest bond, so a change in that bond at the face changes the value by that alone.", "The cut breaks 10.6 Al–O (1.90 Å) bonds per nm², for the two new faces together.", "The slab is bare and stoichiometric. A learned potential (PET-OMat) chose its cut and starting positions, from which r²SCAN relaxed it. A reconstruction may have been missed, and no other thickness was tried.", "The values leave out spin–orbit coupling.", "The remaining notes are on the crystal's structure and ground state.", "The ground state's two gaps alone don't show whether spin–orbit coupling has inverted the bands.", "Without a U, r²SCAN can turn an insulating oxide or halide with moments into a metal.", "The magnetic orders were compared without spin–orbit coupling, which is strong on Ir, and can change which is lowest.", "r²SCAN can give a metal moments that are too large, or that the real one lacks, and can choose the wrong order."], "caution": "The crystal's structure or ground state is in some doubt; see the notes after the results.", "values": {"surface_energy_J_per_m2": 0.92, "work_function_eV": 6.56, "tensile_surface_stress_averaged_over_directions_N_per_m": 2.4, "outer_atoms_move_out_from_slab_middle_A": {"O": 0.05}, "moment_within_spheres_of_topmost_atoms_μB": {"Ir": 0.67}, "their_moment_within_spheres_in_the_crystal_μB": {"Ir": 0.67}}, "structure": {"cell": {"a": 6.226, "b": 6.291, "c": 3.018}, "sites": [["Al", "2a", 0, 0, 0], ["Ir", "2c", 0.5, 0, 0.5], ["O", "4h", 0.1907, 0, 0.5], ["O", "4i", 0, 0.3019, 0]], "relaxed_in": "r²SCAN", "starting_structure": "a calculated one, made by putting other elements into a structure from the Materials Project or the Crystallography Open Database and relaxing it with the learned potential PET-OMat", "slab": {"atoms": 48, "thickness_A": 12.6, "surface_cell": {"a": 6.04, "b": 6.23, "gamma": 90.0}}}, "ground_state": {"method": "r²SCAN", "program": "dft", "energy_above_hull_meV_per_atom": 41, "magnetic_order": "antiferromagnetic"}, "notes_on_the_results": {"notes": ["The remaining notes are on the crystal's structure and ground state.", "The crystal lies 41 meV per atom above another structure of this formula, one from Alexandria in space group I4_1md.", "By the formula's charges, its Ir has four 5d electrons, and in an octahedron spin–orbit coupling usually leaves such an ion with no moment (J = 0). So the real crystal may well have no moments on Ir, and no order of them. In our tests K₂OsBr₆ and Ba₂YIrO₆ kept their moments even with the coupling, though both are really non-magnetic (Warzanowski et al., doi:10.1103/PhysRevB.108.125120, 2023; and Hammerath et al., arXiv:1707.06027, 2017)."]}, "run_times": {"this_property": ["The learned potential PET-OMat, first guess at the structure, which DFT may not use (12 atoms): 7 s on 4 vCPUs (Intel Xeon).", "The learned potential PET-OMat, screening and relaxations of candidate slabs, 3 runs (at most 96 atoms): from 83 s (1 face) to 5.5 min (13 faces) on 16 vCPUs, summing to 11 min.", "r²SCAN relaxation in a fixed cell (48 atoms, 36 k-points, spin-polarised, cell with vacuum, 4 steps): 39 s on 16 vCPUs (AMD EPYC).", "r²SCAN single point (48 atoms, 81 k-points, spin-polarised, cell with vacuum): 4 s on one H100 GPU.", "r²SCAN single point (12 atoms, 1,701 k-points, spin-polarised): 28 s on 16 vCPUs (AMD EPYC).", "r²SCAN relaxation in a fixed cell, 2 runs (72 atoms, 30 k-points, spin-polarised, cell with vacuum, 6 steps): 77 to 98 min each on 16 vCPUs (Intel Xeon).", "r²SCAN single point, 8 runs (spin-polarised): from 28 s (24 atoms, 960 k-points) to 9.4 min (72 atoms, 63 k-points, cell with vacuum) on 16 vCPUs, summing to 25 min.", "r²SCAN relaxation in a fixed cell, 3 runs (spin-polarised, cell with vacuum): from 1.8 min (48 atoms, 36 k-points, 6 steps) to 13 min (72 atoms, 25 k-points, 9 steps) on 16 vCPUs (Intel Xeon), summing to 19 min.", "r²SCAN single point with band energies (36 atoms, 117 k-points, bands at 35 k-points, spin-polarised, cell with vacuum): 78 s on 16 vCPUs (AMD EPYC).", "Together these used 62 vCPU-hours and 4 s of an H100.", "These runs were for 5 cuts of its faces together."]}}